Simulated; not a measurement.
{"formula": "Tl2AgTaS4", "space_group": "P2_1/c", "property": "band gap", "method": {"name": "HSE06, without phonons or spin–orbit coupling, but for the values that name the coupling", "program": "dft", "known_error": "In our tests on nine compounds of Cu with an early transition metal, HSE06 was usually too wide, by 0.3 eV on average, and in two such oxides of Ag it was within 0.25."}, "notes": ["HSE06's band edges were sought on its k-mesh, at points where the ground state's bands lie at or near their edges, and where its own levels pointed to a narrower gap. So a place that symmetry doesn't fix is usually taken from those bands, and is only rough.", "The change that spin–orbit coupling makes to the gap is from HSE06 made self-consistent with it.", "Coordinates of k are in the reciprocal axes of the conventional cell."], "values": {"band_gap_eV": 2.8, "gap_type": "indirect, but nearly direct", "valence_top_at": "near k = (0.5, 0.33, 0)", "conduction_bottom_at": "zone-boundary point k = (0.5, 0, 0)", "least_direct_gap_eV": 2.82, "least_direct_gap_at": "near k = (0.41, 0.02, 0.03)", "band_gap_with_spin_orbit_eV": 2.74, "least_direct_gap_with_spin_orbit_eV": 2.76}, "structure": {"cell": {"a": 7.923, "b": 10.413, "c": 12.715, "beta": 127.73}, "sites": [["Tl", "4e", 0.0979, 0.2261, 0.4916], ["Tl", "4e", 0.1577, 0.5037, 0.7705], ["Ag", "4e", 0.4033, 0.51, 0.2819], ["Ta", "4e", 0.4274, 0.7263, 0.5452], ["S", "4e", 0.2169, 0.5691, 0.5332], ["S", "4e", 0.2189, 0.191, 0.7817], ["S", "4e", 0.3122, 0.5778, 0.06], ["S", "4e", 0.385, 0.7363, 0.3521]], "relaxed_in": "r²SCAN+rVV10", "starting_structure": "a measured one from the Crystallography Open Database"}, "ground_state": {"method": "r²SCAN+rVV10", "program": "dft", "energy_above_hull_meV_per_atom": 0, "band_gap_eV": 2.22, "band_gap_with_spin_orbit_eV": 2.18, "magnetic_order": "none"}, "notes_on_the_results": {"notes": ["At their nearest, the two edges' k-points lie 0.20 Å⁻¹ apart."]}, "run_times": {"this_property": ["HSE06 single point with band energies, 2 runs (32 atoms): 28 s (6 k-points, bands at 3 k-points) and 68 s (12 k-points, bands at 9 k-points) on 32 vCPUs (AMD EPYC).", "HSE06+SOC single point with band energies (32 atoms, 6 k-points, bands at 3 k-points): 3.5 min on 32 vCPUs (AMD EPYC).", "Together these used 2.7 vCPU-hours."]}}